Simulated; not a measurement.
{"property": "charge levels of a point defect", "host": "α-quartz SiO₂", "formula": "SiO2", "space_group": "P3_221", "defect": "Sn on a site of Si", "symbol": "Sn_Si", "method": "The defects' values and the gaps are calculated by DFT, and not measured. The main ones are the hybrid HSE06's, with PBE0's and r²SCAN's beside them where those were obtained. The program is the DFT code, a plane-wave PAW code, at 420 eV, with one mean-value k-point in each supercell. In every functional the cell is held at r²SCAN's lattice, and the host's sites and the distances between them are r²SCAN's. At each charge r²SCAN relaxed many starts in the small cell (sites, bonds made or broken, spins and random moves), and the best of those in the main cell. HSE06 then relaxed the best few at the charges that might be stable, with further starts where a carrier might settle on one atom. PBE0, whose gap is wider, relaxed HSE06's lowest states again. Charged cells have Kumagai and Oba's correction (Phys. Rev. B 89, 195205), by our own code, with the static permittivity. Band edges are the perfect crystal's in the same functional, a hybrid's from a coarse mesh plus r²SCAN's change to a fine one, and they aren't shifted to the measured gap. As a check of the size, r²SCAN's lowest structures were relaxed again in the large cell. There is no spin–orbit coupling, dispersion term or vibrational energy. Each run's spin is collinear and fixed. Open shells with no net spin were tried only on dangling bonds in a covalent crystal, or where some moments had turned over by themselves. Holes on separate anions were mostly tried only with parallel spins, so their net spin is undecided.", "known_error": "Against 60 measured levels of pairs, most of them in Si and none a deep one in an oxide, this method's HSE06 missed by 0.09 eV on average and by at most 0.42, so close levels or spins may be in the wrong order, and 14 of the 60 came out metastable or at or beyond a band's edge. Against 18 measured binding energies HSE06 missed by 0.21 eV on average and by at most 0.74, nearly always binding too strongly. Other functionals' values weren't checked against measurements. Levels in wide-gap oxides and nitrides are probably less sure, since they move with the share of exact exchange. The large cell moved about 95% of r²SCAN's levels and bindings by 0.09 eV or less, though it tends to move a layered host's further. Searching 61 defects again, with three times the random moves, found a lower state in HSE06 for 5 of them, by 0.2 to 0.5 eV, and at 7 of 183 stable charges.", "definitions": "Each charge has the lowest sites, shape and spin that were found for it, so a level may join states on unlike sites. Levels are thermodynamic. Stable charges, structures and unlabelled values are HSE06's. A level at or just beyond an edge is of a localised state, and may lie inside the real gap, above all where HSE06's is too narrow. Another functional's values are for the same charges, from its own valence band, and may lie outside its own gap. They're left out where no such state was obtained in it, or its lowest isn't counted. A state isn't counted if a carrier has over 30% of its weight spread on the far half of the atoms, so shallow, hydrogen-like levels are missing, and such a donor or acceptor shows as charged across the gap. Nor is one in which the host breaks down at an extreme charge, by joining its anions with more holes than the parts bring or by further atoms leaving their sites, though most that have a milder charge's shape do count, as do most pairs with v_O at +2. Such states weren't searched in full. A state's energy is its cell's less the perfect cell's, with its electrons exchanged at the valence band's top and no reservoir for its atoms. Its nearest atoms are in Å from its middle. An atom's moment is the spin in its share of the cell, which can be a neighbour's dangling bond's. A small v is a vacancy.", "notes_with_values_in_HSE06_unless_they_name_another_method": ["Some of these results are doubtful; see the notes after them."], "band_gap_eV": {"HSE06": 7.78, "PBE0": 8.55, "r2SCAN": 6.6}, "stable_charges_in_HSE06": [0, -1], "charge_transition_levels": [{"transition": "(0/-1)", "above_valence_band_eV": {"HSE06": 6.23, "PBE0": 6.62, "r2SCAN": 5.22, "r2SCAN_in_the_large_cell": 5.23}, "below_conduction_band_in_HSE06_eV": 1.56}], "states": [{"method": "HSE06", "charge": 1, "stable_for_fermi_levels_eV": null, "net_spin_μB": 1, "structure": "One Sn lies on a 4-fold site of Si, with 4 O at 1.88 to 2.04 Å. Its largest moments, in μB, are 0.71 on O.", "energy_eV": {"HSE06": -5386.526}, "of_which_Kumagai_Oba_correction_eV": 0.472}, {"method": "HSE06", "charge": 0, "stable_for_fermi_levels_eV": [0.0, 6.23], "net_spin_μB": 0, "structure": "One Sn lies on a 4-fold site of Si, with 4 O at 1.90 to 1.91 Å.", "energy_eV": {"HSE06": -5386.796}, "of_which_Kumagai_Oba_correction_eV": 0, "nearest_atoms": ["Sn 0.00 0.00 0.00", "O -0.63 1.66 -0.67", "O 1.76 0.31 0.65", "O -0.04 -1.29 -1.41", "O -1.08 -0.68 1.42"]}, {"method": "HSE06", "charge": -1, "stable_for_fermi_levels_eV": [6.23, 7.78], "net_spin_μB": 1, "structure": "One Sn lies 0.37 Å from a 4-fold site of Si, with 4 O at 1.98 to 2.07 Å. Its largest moments, in μB, are 0.43 on Sn, 0.19 on O and 0.18 on O.", "energy_eV": {"HSE06": -5380.57}, "of_which_Kumagai_Oba_correction_eV": 0.245, "nearest_atoms": ["Sn 0.00 0.00 0.00", "O 1.91 0.06 0.50", "O 0.14 -1.46 -1.35", "O 0.06 1.54 -1.33", "O -0.87 -1.21 1.44", "O -0.81 2.53 -3.50"], "next_state_found": {"method": "HSE06", "higher_by_eV": {"HSE06": 0.08}, "net_spin_μB": 1, "structure": "One Sn lies 0.32 Å from a 4-fold site of Si, with 4 O at 1.98 to 2.04 Å. Its largest moments, in μB, are 0.47 on Sn, 0.17 on O and 0.17 on O."}}], "search": {"charges_tried": [-2, -1, 0, 1], "r2SCAN_relaxations_in_the_small_cell": 214, "r2SCAN_relaxations_in_the_main_cell": 21, "HSE06_relaxations": 11}, "host_crystal": {"lattice": "relaxed in r²SCAN", "primitive_cell_Å": ["4.9208 0.0000 0.0000", "-2.4604 4.2615 0.0000", "0.0000 0.0000 5.4165"], "atoms_Å": ["Si 2.3079 0.0000 3.6110", "Si -1.1539 1.9987 1.8055", "Si 1.3064 2.2628 0.0000", "O -1.0889 3.1153 2.9720", "O 0.3069 1.7608 1.1665", "O 0.7820 3.6469 4.7775", "O 3.2424 0.6146 2.4444", "O 1.3715 1.1462 4.2499", "O 2.7673 2.5007 0.6389"], "static_permittivity_in_r2SCAN_xx_yy_zz": [4.4, 4.4, 4.6], "supercells": {"small": {"atoms": 72, "nearest_image_Å": 10.1}, "main": {"atoms": 144, "nearest_image_Å": 13, "matrix": [[-2, 1, 0], [-2, -3, 0], [2, 1, 2]], "k_point": [0.23, -0.23, -0.25]}, "large": {"atoms": 288, "nearest_image_Å": 16.9}}}, "notes_on_the_results": {"notes_with_values_in_HSE06_unless_they_name_another_method": ["Sn_Si(-2) has a state in which atoms of the host have left their sites, which isn't counted, whether the host or a guest holds the further electrons. It would lie under the more positive charges for a Fermi level above 6.16 eV."]}, "run_times": ["search of many r²SCAN relaxations, four at a time, in the small cell, 4 runs (72 atoms): 302 to 1,342 s each on 16 vCPUs (AMD EPYC).", "r²SCAN relaxation, in the main cell, 22 runs: 29 to 231 s each on 8 vCPUs (AMD EPYC).", "HSE06 band edges, in the primitive cell (9 atoms): 14 s on 32 vCPUs (AMD EPYC).", "r²SCAN band edges, in the primitive cell, 2 runs (9 atoms): 5 to 16 s each on 32 vCPUs (AMD EPYC).", "HSE06 relaxation, in the main cell, 12 runs: 5 to 16 s each on one H100.", "r²SCAN relaxation, in the large cell: 27 s on 32 vCPUs (AMD EPYC).", "r²SCAN relaxation, in the large cell, 2 runs: 5 to 8 s each on one H100.", "PBE0 relaxation, in the main cell, 4 runs: 5 to 13 s each on one H100.", "PBE0 band edges, in the primitive cell (9 atoms): 12 s on 32 vCPUs (AMD EPYC)."]}